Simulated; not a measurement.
{"formula": "V3W", "space_group": "Fm-3m", "property": "orbital make-up of the electronic states", "method": {"name": "r²SCAN, with Löwdin's projections of the states", "program": "our DFT code", "known_error": "In our tests on 61 crystals, our DFT code and VASP agreed within 0.05 eV on a centre and 1 point on a share nine times in ten, but another choice of orbitals often changes a share by 10 to 60% of itself, and typically moves a centre by 0.1 eV, or by 0.3 for an early metal's d and 0.7 for a metal's p."}, "notes": ["Our DFT code projects the states on free atoms' orbitals, made orthogonal by Löwdin's method, and our own script averages over energy, so counts and shares are approximate.", "A shell's centre is the mean energy of the middle 80% of its filled states, over all its element's atoms, and its marks are the means around their 10% and 90% points. Its count includes its share of the bonds, so a formally empty shell has one too.", "Energies are from the Fermi level, and states are counted down to −17 eV. A shell may have gaps between its marks, so its centre is a mean and needn't be a level. Weight in a distant band can pull a mark far out, and the centre too.", "Densities of states are of both spins, and are converged to about 5%, except beside narrow peaks and in dips. Those at the Fermi level are averaged over about 0.1 eV, so beside a steep edge they take in its tail.", "The rest of the states lies in shells that aren't named, such as most elements' outer s, or in no orbital, as between the atoms. Most metals' empty p shells aren't projected on, so their neighbours' counts and shares take in part of that weight.", "These states are calculated without spin–orbit coupling, which would split W 5d.", "The remaining notes are on the crystal's structure and ground state.", "r²SCAN can give a metal moments that are too large, or that the real one lacks, and can choose the wrong order."], "caution": "The crystal's structure or ground state is in some doubt; see the notes after the results.", "structure": {"cell": {"a": 6.075}, "sites": [["V", "4a", 0, 0, 0], ["V", "8c", 0.25, 0.25, 0.25], ["W", "4b", 0.5, 0.5, 0.5]], "relaxed_in": "r²SCAN", "starting_structure": "a calculated one from the Open Quantum Materials Database"}, "values": {"filled_shells": {"V 3d": {"electrons_per_atom": 3.9, "centre_eV": -1.52, "lower_mark_eV": -3.4, "upper_mark_eV": -0.3}, "W 5d": {"electrons_per_atom": 5.2, "centre_eV": -2.17, "lower_mark_eV": -3.6, "upper_mark_eV": -0.7}}, "states_at_the_fermi_level_per_eV_per_atom": 1.2, "mean_states_per_eV_per_atom_in_ranges_from_the_fermi_level": {"−1.5 to 0 eV": 1.44, "−0.3 to 0 eV": 1.2, "0 to 0.3 eV": 1.03, "0 to 1.5 eV": 0.66}, "shares_at_the_fermi_level_percent": {"V 3d": 75, "W 5d": 10, "the rest": 15}, "states_at_the_fermi_level_per_eV_per_atom_of_its_element": {"V 3d": 1.2, "W 5d": 0.5}}, "ground_state": {"method": "r²SCAN", "program": "our DFT code", "energy_above_hull_meV_per_atom": 1, "magnetic_order": "antiferromagnetic"}, "notes_on_the_results": {"notes": ["Within 1.5 eV of the Fermi level the density of states, per eV and atom and averaged over about 0.1 eV, is highest (1.99) at −0.60 eV. It stays above half of that from −2.08 to +0.18 eV, which reaches beyond those 1.5 eV. Within 1.5 eV of the Fermi level it is lowest (0.43) at +0.85 eV.", "The remaining notes are on the crystal's structure and ground state.", "In its magnetic order, a distortion strains the crystal by up to 0.7%, which is averaged out in the structure that is given."]}, "run_times": {"this_property": ["Our DFT code, r²SCAN single point with density of states (8 atoms, 10×10×10 k-mesh, 18×18×18 k-mesh for the density of states, spin-polarised): 51 s on 16 vCPUs (Intel Xeon)."]}}